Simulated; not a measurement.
{"formula": "MgRh4Ir3", "space_group": "C2/m", "property": "orbital make-up of the electronic states", "method": {"name": "r²SCAN, with Löwdin's projections of the states", "program": "our DFT code", "known_error": "In our tests on 61 crystals, our DFT code and VASP agreed within 0.05 eV on a centre and 1 point on a share nine times in ten, but another choice of orbitals often changes a share by 10 to 60% of itself, and typically moves a centre by 0.1 eV, or by 0.3 for an early metal's d and 0.7 for a metal's p."}, "notes": ["Our DFT code projects the states on free atoms' orbitals, made orthogonal by Löwdin's method, and our own script averages over energy, so counts and shares are approximate.", "A shell's centre is the mean energy of the middle 80% of its filled states, over all its element's atoms, and its marks are the means around their 10% and 90% points. Its count includes its share of the bonds, so a formally empty shell has one too.", "Energies are from the Fermi level, and states are counted down to −12 eV. A shell may have gaps between its marks, so its centre is a mean and needn't be a level. Weight in a distant band can pull a mark far out, and the centre too.", "Densities of states are of both spins, and are converged to about 5%, except beside narrow peaks and in dips. Those at the Fermi level are averaged over about 0.1 eV, so beside a steep edge they take in its tail.", "The rest of the states lies in shells that aren't named, such as most elements' outer s, or in no orbital, as between the atoms. Most metals' empty p shells aren't projected on, so their neighbours' counts and shares take in part of that weight.", "These states are calculated without spin–orbit coupling, which would split Ir 5d."], "values": {"filled_shells": {"Rh 4d": {"electrons_per_atom": 8.2, "centre_eV": -3.0, "lower_mark_eV": -5.6, "upper_mark_eV": -0.7}, "Ir 5d": {"electrons_per_atom": 7.9, "centre_eV": -3.45, "lower_mark_eV": -5.9, "upper_mark_eV": -0.8}}, "states_at_the_fermi_level_per_eV_per_atom": 0.82, "mean_states_per_eV_per_atom_in_ranges_from_the_fermi_level": {"−1.5 to 0 eV": 1.13, "−0.3 to 0 eV": 0.87, "0 to 0.3 eV": 0.85, "0 to 1.5 eV": 0.87}, "shares_at_the_fermi_level_percent": {"Rh 4d": 54, "Ir 5d": 38, "the rest": 8}, "states_at_the_fermi_level_per_eV_per_atom_of_its_element": {"Rh 4d": 0.88, "Ir 5d": 0.84}}, "structure": {"cell": {"a": 9.376, "b": 5.418, "c": 4.699, "beta": 109.51}, "sites": [["Mg", "2a", 0, 0, 0], ["Rh", "4e", 0.25, 0.25, 0], ["Rh", "4i", 0.2525, 0, 0.5117], ["Ir", "2b", 0, 0.5, 0], ["Ir", "4h", 0, 0.2544, 0.5]], "relaxed_in": "r²SCAN", "starting_structure": "a calculated one from the Alexandria database"}, "ground_state": {"method": "r²SCAN", "program": "our DFT code", "energy_above_hull_meV_per_atom": 31, "magnetic_order": "none"}, "notes_on_the_results": {"notes": ["Within 1.5 eV of the Fermi level the density of states, per eV and atom and averaged over about 0.1 eV, is highest (1.47) at the lower end of that range. Within 1.5 eV of the Fermi level it is lowest (0.39) at the upper end of that range."]}, "run_times": {"this_property": ["Our DFT code, r²SCAN single point with density of states (8 atoms, 8×8×8 k-mesh, 2,940-point k-mesh for the density of states): 38 s on 16 vCPUs (AMD EPYC)."]}}